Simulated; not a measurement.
{"material": "amorphous HfTiO₄ on InAlAs₂", "family": "amorphous insulators on silicon, germanium and other cubic channels", "design": {"channel": "InAlAs2", "host": "Ti", "guest": "Hf", "share": 0.5, "nitrogen": 0}, "what": "one periodic stack of amorphous HfTiO₄ and InAlAs₂(001), with two interfaces", "formula": "Al24Hf23In24Ti23As40O104", "method": "A stack is periodic, with two abrupt interfaces on InAlAs₂(001), and has no native oxide, interlayer, hydrogen or fixed charge. Both of the channel's faces end in Al and In. The insulator has just enough extra anions to take the electrons of the faces' cut bonds. The channel is an unstrained, ordered cell of eight atoms, and not a random alloy. The insulator was melted and quenched between the faces by the learned potential PET-MAD, with every mass set to 25 u, under restraints that keep the channel whole, its back bonds free of anions, the anions apart and the film unpolarised. Then r²SCAN relaxed it for up to about eight steps at one k-point, with the channel's inner planes held, and lined up the two sides by the potentials at their atoms. The insulator's edges are medians over 6 cells of the glass alone, which PET-MAD quenched and r²SCAN relaxed. They are from PBE0 with 1/ε∞ of exact exchange, in one snapshot of PET-MAD's zero-point and 300 K vibrations. The channel's edges are HSE06's at r²SCAN's lattice, with the valence edge raised as spin–orbit coupling raises r²SCAN's. The code is our DFT code, but for the channel's lattice and spin–orbit shift and the glass's ε∞, which are VASP's.", "check_against_measurements": {"summary": "This method failed its check, against internal photoemission from one group on 12 channels and photoemission from seven groups on silicon. Between channels, a change in the insulator's conduction edge over the channel's valence edge was 0.68 eV off (root mean square), where 0.5 was allowed and predicting no change gives 0.70. A change of insulator was 0.69 eV off for electrons, against 0.64, and 0.87 for holes, against 0.92. Without silica, both were about twice as far off as predicting no change. Against internal photoemission, the conduction edges of insulators other than silica lay 0.5 eV too low on silicon, on average, and 0.5 eV too high on germanium. Barriers for holes were 0.7 eV too high on average, and Al₂O₃'s and HfO₂'s on silicon 0.9 to 2.3 eV too high. Nine of the alloy channels weren't compared, SiGe among them. The channel's gap, which the barrier for electrons subtracts, is unchecked, as are the density, the permittivity and the bonds.", "properties": {}}, "caveats": ["The potential feels no long-range field, and it sets where the ions near the interface end up, and so the interface's dipole. Melting eight pairs again in r²SCAN moved their mean barriers by up to 0.7 eV, and the standard errors leave that out.", "A stack has a gap if r²SCAN gives it over 0.3 eV at its one k-point. The others are averaged in, and the mean is unsound if they are the majority.", "By our own rule, a cell is partly crystallised if its cations' strongest Bragg peak is over half a perfect crystal's. Glassy ones have 0.15 to 0.4 of it, and some lie between.", "The hybrid's gaps of these glasses can miss those of real films by about 2 eV either way. Silica's is 9.9 eV against a measured 8.9 (Afanas'ev and Stesmans, 2000)."], "this_stack": {"electron_barrier_ev": 0.723, "hole_barrier_ev": 3.044, "r2scan_gap_at_one_k_point_ev": 1.279}, "mean_of_all_stacks": {"electron_barrier_ev": 0.776, "hole_barrier_ev": 2.992, "percent_with_a_gap": 100.0}, "partly_crystallised": false, "strongest_bragg_peak_of_the_cations": 0.329, "mean_atom_of_the_channel_faces": {"bonds_to_insulator_anions": 2.062, "bonds_to_insulator_cations": 0.188, "bonds_along_the_face": 0.0, "share_with_under_four_bonds": 0.0}, "largest_force_left_ev_angstrom": 0.126, "quench_ps": 14.1, "structure_from_learned_potential": {"lattice_angstrom": [[11.771, 0.0, 0.0], [0.0, 11.771, 0.0], [0.0, 0.0, 32.485]], "sites_fractional": [["Al", 0.0232, 0.0107, 0.451], ["In", 0.2284, 0.2277, 0.4444], ["Al", 0.9695, 0.4731, 0.4547], ["In", 0.2677, 0.7694, 0.4559], ["Al", 0.5062, 0.9869, 0.4503], ["In", 0.7497, 0.2543, 0.4391], ["Al", 0.5141, 0.516, 0.4569], ["In", 0.7246, 0.7271, 0.462], ["As", 0.1082, 0.3793, 0.4064], ["As", 0.3923, 0.1238, 0.4071], ["As", 0.1209, 0.8723, 0.4061], ["As", 0.3885, 0.6294, 0.4099], ["As", 0.6014, 0.3801, 0.4053], ["As", 0.8877, 0.1139, 0.4051], ["As", 0.6199, 0.8616, 0.4077], ["As", 0.8858, 0.6315, 0.4141], ["Al", 0.9983, 0.2494, 0.3617], ["In", 0.2532, 0.0006, 0.3616], ["Al", 0.9994, 0.7477, 0.3639], ["In", 0.251, 0.5038, 0.3639], ["Al", 0.4981, 0.25, 0.3611], ["In", 0.7465, 0.9931, 0.3621], ["Al", 0.4991, 0.7489, 0.3622], ["In", 0.7527, 0.505, 0.3647], ["As", 0.1142, 0.125, 0.3171], ["As", 0.3858, 0.375, 0.3171], ["As", 0.1142, 0.625, 0.3171], ["As", 0.3858, 0.875, 0.3171], ["As", 0.6142, 0.125, 0.3171], ["As", 0.8858, 0.375, 0.3171], ["As", 0.6142, 0.625, 0.3171], ["As", 0.8858, 0.875, 0.3171], ["Al", 0.0, 0.0, 0.2718], ["In", 0.25, 0.25, 0.2718], ["Al", 0.0, 0.5, 0.2718], ["In", 0.25, 0.75, 0.2718], ["Al", 0.5, 0.0, 0.2718], ["In", 0.75, 0.25, 0.2718], ["Al", 0.5, 0.5, 0.2718], ["In", 0.75, 0.75, 0.2718], ["As", 0.1142, 0.375, 0.2265], ["As", 0.3858, 0.125, 0.2265], ["As", 0.1142, 0.875, 0.2265], ["As", 0.3858, 0.625, 0.2265], ["As", 0.6142, 0.375, 0.2265], ["As", 0.8858, 0.125, 0.2265], ["As", 0.6142, 0.875, 0.2265], ["As", 0.8858, 0.625, 0.2265], ["Al", 0.0, 0.25, 0.1812], ["In", 0.25, 0.0, 0.1812], ["Al", 0.0, 0.75, 0.1812], ["In", 0.25, 0.5, 0.1812], ["Al", 0.5, 0.25, 0.1812], ["In", 0.75, 0.0, 0.1812], ["Al", 0.5, 0.75, 0.1812], ["In", 0.75, 0.5, 0.1812], ["As", 0.1142, 0.125, 0.1359], ["As", 0.3858, 0.375, 0.1359], ["As", 0.1142, 0.625, 0.1359], ["As", 0.3858, 0.875, 0.1359], ["As", 0.6142, 0.125, 0.1359], ["As", 0.8858, 0.375, 0.1359], ["As", 0.6142, 0.625, 0.1359], ["As", 0.8858, 0.875, 0.1359], ["Al", 0.0051, 0.9957, 0.0929], ["In", 0.2534, 0.247, 0.0915], ["Al", 0.9999, 0.5012, 0.0915], ["In", 0.2584, 0.7446, 0.0862], ["Al", 0.5073, 0.9923, 0.09], ["In", 0.7467, 0.2519, 0.088], ["Al", 0.4998, 0.5003, 0.0867], ["In", 0.7504, 0.7502, 0.0908], ["As", 0.1238, 0.3838, 0.0503], ["As", 0.3813, 0.1134, 0.0469], ["As", 0.1134, 0.8753, 0.0452], ["As", 0.399, 0.6278, 0.0342], ["As", 0.6013, 0.3659, 0.0387], ["As", 0.8996, 0.1248, 0.0487], ["As", 0.6125, 0.8633, 0.0443], ["As", 0.8863, 0.6222, 0.0454], ["Al", 0.0202, 0.2504, 0.0065], ["In", 0.2206, 0.0256, 0.0002], ["Al", 0.9947, 0.7553, 0.9997], ["In", 0.2695, 0.477, 0.9976], ["Al", 0.4659, 0.2356, 0.9937], ["In", 0.7829, 0.9711, 0.0126], ["Al", 0.5056, 0.7261, 0.9706], ["In", 0.7338, 0.5122, 0.0017], ["O", 0.5323, 0.6301, 0.7771], ["O", 0.5324, 0.1429, 0.9606], ["O", 0.4161, 0.582, 0.8474], ["Hf", 0.9571, 0.9616, 0.834], ["Ti", 0.3264, 0.9582, 0.5224], ["O", 0.7465, 0.9968, 0.9475], ["Ti", 0.0254, 0.6254, 0.7244], ["O", 0.7884, 0.4438, 0.566], ["O", 0.5787, 0.1298, 0.5662], ["O", 0.6102, 0.0876, 0.6615], ["Hf", 0.1889, 0.9315, 0.8876], ["Ti", 0.7383, 0.3859, 0.841], ["Ti", 0.3921, 0.9716, 0.7061], ["O", 0.6249, 0.5927, 0.474], ["O", 0.7995, 0.0195, 0.5403], ["O", 0.5845, 0.3988, 0.809], ["Hf", 0.2104, 0.2821, 0.9349], ["O", 0.1946, 0.3561, 0.646], ["O", 0.1532, 0.7153, 0.7259], ["O", 0.5617, 0.9995, 0.8769], ["Ti", 0.375, 0.7096, 0.878], ["O", 0.9147, 0.7313, 0.7376], ["O", 0.1004, 0.4666, 0.7046], ["O", 0.3789, 0.1294, 0.7081], ["O", 0.6289, 0.6374, 0.9652], ["O", 0.8738, 0.3641, 0.4645], ["O", 0.402, 0.3643, 0.6635], ["O", 0.0996, 0.8879, 0.8106], ["O", 0.9028, 0.0724, 0.7086], ["O", 0.2453, 0.9046, 0.6986], ["O", 0.1518, 0.2024, 0.786], ["O", 0.0786, 0.0528, 0.8679], ["O", 0.2092, 0.2168, 0.5805], ["O", 0.8217, 0.2275, 0.58], ["O", 0.2332, 0.5886, 0.6567], ["O", 0.6754, 0.8067, 0.9125], ["Ti", 0.807, 0.5773, 0.5968], ["O", 0.5528, 0.2899, 0.7309], ["Hf", 0.7746, 0.3388, 0.6248], ["O", 0.2348, 0.9802, 0.9403], ["O", 0.1809, 0.4411, 0.9444], ["O", 0.7426, 0.9141, 0.7078], ["O", 0.3845, 0.7321, 0.7004], ["O", 0.9997, 0.5151, 0.8897], ["O", 0.0478, 0.2779, 0.9033], ["O", 0.4156, 0.1688, 0.6247], ["O", 0.3541, 0.3127, 0.9722], ["Ti", 0.6561, 0.9591, 0.7537], ["O", 0.7951, 0.4977, 0.9408], ["Hf", 0.9843, 0.2144, 0.6776], ["O", 0.6886, 0.1094, 0.7508], ["O", 0.7523, 0.2666, 0.7973], ["O", 0.8116, 0.2154, 0.6674], ["Ti", 0.6751, 0.1115, 0.5264], ["Hf", 0.982, 0.7564, 0.6191], ["O", 0.1357, 0.1277, 0.7009], ["Hf", 0.9214, 0.3851, 0.9217], ["O", 0.775, 0.5105, 0.6421], ["O", 0.944, 0.1299, 0.8182], ["O", 0.0228, 0.0932, 0.6342], ["Ti", 0.1916, 0.8769, 0.7667], ["Hf", 0.512, 0.0159, 0.6071], ["O", 0.858, 0.9615, 0.777], ["Hf", 0.8713, 0.3333, 0.5277], ["O", 0.4148, 0.4563, 0.489], ["Hf", 0.0454, 0.684, 0.8996], ["Ti", 0.3169, 0.289, 0.6138], ["O", 0.8121, 0.3169, 0.8818], ["O", 0.9629, 0.2729, 0.7387], ["O", 0.2024, 0.5878, 0.5076], ["Ti", 0.6419, 0.834, 0.8565], ["O", 0.4956, 0.8728, 0.9631], ["Hf", 0.0922, 0.9631, 0.6737], ["Ti", 0.241, 0.1543, 0.7413], ["O", 0.9651, 0.5757, 0.5952], ["O", 0.2084, 0.312, 0.5029], ["O", 0.0035, 0.6315, 0.6666], ["O", 0.3931, 0.9488, 0.5705], ["O", 0.0554, 0.9228, 0.7331], ["Hf", 0.5777, 0.9974, 0.9381], ["O", 0.1434, 0.8193, 0.6385], ["O", 0.6273, 0.9025, 0.5848], ["Ti", 0.5928, 0.2528, 0.781], ["Hf", 0.0778, 0.484, 0.6376], ["O", 0.6471, 0.4901, 0.8737], ["O", 0.2783, 0.0106, 0.7657], ["O", 0.4279, 0.6771, 0.9266], ["Ti", 0.7657, 0.868, 0.5666], ["O", 0.2922, 0.1011, 0.5123], ["O", 0.1056, 0.1197, 0.4696], ["O", 0.8327, 0.4945, 0.8239], ["Hf", 0.0921, 0.3655, 0.7609], ["O", 0.0665, 0.6927, 0.9595], ["O", 0.0139, 0.5248, 0.7693], ["Ti", 0.9007, 0.8809, 0.7265], ["O", 0.4996, 0.1462, 0.8043], ["Hf", 0.7099, 0.6198, 0.9099], ["O", 0.865, 0.698, 0.9075], ["Hf", 0.1061, 0.2157, 0.849], ["Ti", 0.3959, 0.6723, 0.7539], ["Ti", 0.0813, 0.5816, 0.542], ["O", 0.3098, 0.7802, 0.7814], ["O", 0.8061, 0.018, 0.6225], ["O", 0.8061, 0.9128, 0.86], ["O", 0.2468, 0.3197, 0.7344], ["O", 0.6007, 0.0581, 0.4817], ["Ti", 0.7615, 0.0564, 0.671], ["O", 0.1327, 0.1821, 0.9797], ["O", 0.07, 0.3802, 0.8227], ["Hf", 0.9285, 0.0834, 0.5795], ["O", 0.2195, 0.7527, 0.8851], ["Hf", 0.8572, 0.1485, 0.7672], ["O", 0.061, 0.7335, 0.5589], ["O", 0.154, 0.4857, 0.5768], ["O", 0.0281, 0.6653, 0.8355], ["O", 0.3142, 0.9863, 0.8527], ["Hf", 0.2844, 0.4468, 0.6941], ["O", 0.5054, 0.9409, 0.7446], ["O", 0.9466, 0.8697, 0.6677], ["O", 0.4411, 0.939, 0.6574], ["O", 0.7369, 0.2446, 0.5044], ["O", 0.4741, 0.8138, 0.8537], ["O", 0.9961, 0.2201, 0.5383], ["O", 0.4042, 0.9031, 0.4759], ["O", 0.9611, 0.357, 0.6417], ["O", 0.6187, 0.3192, 0.6378], ["Hf", 0.2913, 0.4411, 0.5272], ["O", 0.3721, 0.3837, 0.5761], ["O", 0.983, 0.4933, 0.5095], ["O", 0.09, 0.029, 0.5522], ["O", 0.3281, 0.5406, 0.7432], ["Hf", 0.8418, 0.8665, 0.92], ["O", 0.6296, 0.9141, 0.8066], ["O", 0.8087, 0.7361, 0.6036], ["Hf", 0.4611, 0.9925, 0.8271], ["Ti", 0.5542, 0.5551, 0.8262], ["O", 0.0084, 0.8626, 0.8923], ["O", 0.9427, 0.8975, 0.5791], ["Ti", 0.1561, 0.1739, 0.5321], ["O", 0.2071, 0.8545, 0.5119], ["O", 0.9807, 0.9104, 0.4883], ["Ti", 0.9855, 0.5241, 0.8298], ["O", 0.7561, 0.7872, 0.521], ["O", 0.8931, 0.851, 0.9802], ["O", 0.2501, 0.2344, 0.878], ["Ti", 0.2415, 0.7351, 0.6782], ["Hf", 0.5146, 0.236, 0.6736], ["O", 0.6574, 0.683, 0.8472], ["Ti", 0.0579, 0.8835, 0.5339], ["O", 0.9247, 0.3257, 0.9774]]}, "structure_after_r2scan": {"lattice_angstrom": [[11.771, 0.0, 0.0], [0.0, 11.771, 0.0], [0.0, 0.0, 32.485]], "sites_fractional": [["Al", 0.0213, 0.0133, 0.4518], ["In", 0.2257, 0.2291, 0.4448], ["Al", 0.9676, 0.473, 0.4558], ["In", 0.27, 0.7791, 0.4541], ["Al", 0.5038, 0.9889, 0.4509], ["In", 0.7475, 0.2553, 0.4403], ["Al", 0.5136, 0.5178, 0.4587], ["In", 0.7216, 0.727, 0.4621], ["As", 0.1064, 0.3808, 0.4072], ["As", 0.3914, 0.1268, 0.4083], ["As", 0.1191, 0.8759, 0.4064], ["As", 0.388, 0.6313, 0.4111], ["As", 0.6003, 0.3814, 0.4066], ["As", 0.8859, 0.1163, 0.4062], ["As", 0.6186, 0.8634, 0.4084], ["As", 0.8855, 0.6325, 0.4152], ["Al", 0.9979, 0.2498, 0.3619], ["In", 0.2546, 0.0025, 0.3616], ["Al", 0.9992, 0.7479, 0.3638], ["In", 0.2514, 0.5042, 0.3642], ["Al", 0.4989, 0.2509, 0.3612], ["In", 0.7468, 0.9936, 0.3622], ["Al", 0.4992, 0.7495, 0.3624], ["In", 0.7529, 0.5049, 0.3649], ["As", 0.1142, 0.125, 0.3171], ["As", 0.3858, 0.375, 0.3171], ["As", 0.1142, 0.625, 0.3171], ["As", 0.3858, 0.875, 0.3171], ["As", 0.6142, 0.125, 0.3171], ["As", 0.8858, 0.375, 0.3171], ["As", 0.6142, 0.625, 0.3171], ["As", 0.8858, 0.875, 0.3171], ["Al", 0.0, 0.0, 0.2718], ["In", 0.25, 0.25, 0.2718], ["Al", 0.0, 0.5, 0.2718], ["In", 0.25, 0.75, 0.2718], ["Al", 0.5, 0.0, 0.2718], ["In", 0.75, 0.25, 0.2718], ["Al", 0.5, 0.5, 0.2718], ["In", 0.75, 0.75, 0.2718], ["As", 0.1142, 0.375, 0.2265], ["As", 0.3858, 0.125, 0.2265], ["As", 0.1142, 0.875, 0.2265], ["As", 0.3858, 0.625, 0.2265], ["As", 0.6142, 0.375, 0.2265], ["As", 0.8858, 0.125, 0.2265], ["As", 0.6142, 0.875, 0.2265], ["As", 0.8858, 0.625, 0.2265], ["Al", 0.0, 0.25, 0.1812], ["In", 0.25, 0.0, 0.1812], ["Al", 0.0, 0.75, 0.1812], ["In", 0.25, 0.5, 0.1812], ["Al", 0.5, 0.25, 0.1812], ["In", 0.75, 0.0, 0.1812], ["Al", 0.5, 0.75, 0.1812], ["In", 0.75, 0.5, 0.1812], ["As", 0.1142, 0.125, 0.1359], ["As", 0.3858, 0.375, 0.1359], ["As", 0.1142, 0.625, 0.1359], ["As", 0.3858, 0.875, 0.1359], ["As", 0.6142, 0.125, 0.1359], ["As", 0.8858, 0.375, 0.1359], ["As", 0.6142, 0.625, 0.1359], ["As", 0.8858, 0.875, 0.1359], ["Al", 0.0036, 0.9968, 0.0926], ["In", 0.2536, 0.2469, 0.0916], ["Al", 0.9989, 0.5018, 0.0915], ["In", 0.2569, 0.7458, 0.0867], ["Al", 0.5062, 0.9929, 0.0896], ["In", 0.7456, 0.2532, 0.0884], ["Al", 0.4988, 0.5004, 0.0864], ["In", 0.7492, 0.7513, 0.0909], ["As", 0.1219, 0.3826, 0.0506], ["As", 0.3814, 0.1148, 0.0461], ["As", 0.1129, 0.8761, 0.0452], ["As", 0.3965, 0.6301, 0.0345], ["As", 0.6, 0.3648, 0.0384], ["As", 0.8965, 0.1263, 0.0486], ["As", 0.6098, 0.8625, 0.044], ["As", 0.8847, 0.6231, 0.0453], ["Al", 0.0171, 0.2518, 0.0065], ["In", 0.2193, 0.0278, 0.0001], ["Al", 0.9912, 0.758, 0.0003], ["In", 0.2658, 0.4778, 0.9987], ["Al", 0.4642, 0.2366, 0.9928], ["In", 0.7774, 0.974, 0.0125], ["Al", 0.5032, 0.7323, 0.9716], ["In", 0.7299, 0.5156, 0.0023], ["O", 0.5236, 0.6319, 0.7781], ["O", 0.5274, 0.1438, 0.9587], ["O", 0.4097, 0.579, 0.8492], ["Hf", 0.9522, 0.9662, 0.8346], ["Ti", 0.3253, 0.9561, 0.5243], ["O", 0.7413, 0.9999, 0.9476], ["Ti", 0.0194, 0.6294, 0.7253], ["O", 0.7846, 0.4451, 0.567], ["O", 0.5735, 0.1332, 0.5685], ["O", 0.6054, 0.0924, 0.6631], ["Hf", 0.1844, 0.9327, 0.8873], ["Ti", 0.7306, 0.3877, 0.8427], ["Ti", 0.3857, 0.9764, 0.7084], ["O", 0.6234, 0.5939, 0.4777], ["O", 0.7947, 0.0234, 0.5418], ["O", 0.5767, 0.3983, 0.811], ["Hf", 0.2076, 0.2865, 0.9353], ["O", 0.1877, 0.3586, 0.648], ["O", 0.1479, 0.7192, 0.7263], ["O", 0.5571, 0.9904, 0.8738], ["Ti", 0.3707, 0.7108, 0.8782], ["O", 0.9111, 0.7366, 0.739], ["O", 0.0944, 0.4713, 0.7059], ["O", 0.3733, 0.1329, 0.7097], ["O", 0.6257, 0.6421, 0.9661], ["O", 0.8722, 0.3639, 0.4659], ["O", 0.3956, 0.3672, 0.6656], ["O", 0.0943, 0.8904, 0.8109], ["O", 0.8969, 0.0751, 0.7095], ["O", 0.2417, 0.9072, 0.6992], ["O", 0.1467, 0.2065, 0.7871], ["O", 0.0747, 0.0553, 0.8682], ["O", 0.2038, 0.2168, 0.5824], ["O", 0.8208, 0.2312, 0.5819], ["O", 0.227, 0.5918, 0.6579], ["O", 0.6717, 0.8106, 0.9127], ["Ti", 0.8, 0.5802, 0.5968], ["O", 0.5484, 0.2896, 0.7324], ["Hf", 0.7702, 0.3428, 0.6258], ["O", 0.2301, 0.9821, 0.9397], ["O", 0.1777, 0.4452, 0.9446], ["O", 0.7367, 0.9173, 0.7085], ["O", 0.3794, 0.7312, 0.7018], ["O", 0.9942, 0.5169, 0.8906], ["O", 0.0428, 0.2804, 0.9042], ["O", 0.409, 0.1707, 0.6268], ["O", 0.3509, 0.315, 0.9728], ["Ti", 0.6478, 0.9606, 0.7533], ["O", 0.7901, 0.5008, 0.9411], ["Hf", 0.9783, 0.2172, 0.6787], ["O", 0.6829, 0.1095, 0.7525], ["O", 0.7455, 0.2682, 0.7987], ["O", 0.8059, 0.2202, 0.6692], ["Ti", 0.6692, 0.1142, 0.528], ["Hf", 0.9758, 0.7597, 0.6194], ["O", 0.1289, 0.1304, 0.7024], ["Hf", 0.915, 0.3868, 0.9223], ["O", 0.7683, 0.5154, 0.6424], ["O", 0.9378, 0.1346, 0.8191], ["O", 0.0175, 0.0967, 0.6354], ["Ti", 0.1848, 0.8786, 0.7669], ["Hf", 0.5071, 0.0185, 0.6085], ["O", 0.8578, 0.9652, 0.7774], ["Hf", 0.8683, 0.335, 0.5287], ["O", 0.4154, 0.4562, 0.4912], ["Hf", 0.0413, 0.6855, 0.9005], ["Ti", 0.3094, 0.2912, 0.6151], ["O", 0.8036, 0.3174, 0.8832], ["O", 0.9568, 0.2759, 0.7399], ["O", 0.2007, 0.5853, 0.5104], ["Ti", 0.636, 0.8395, 0.857], ["O", 0.4924, 0.8788, 0.9631], ["Hf", 0.088, 0.9662, 0.6737], ["Ti", 0.2341, 0.1593, 0.7425], ["O", 0.9579, 0.5791, 0.5969], ["O", 0.2085, 0.3112, 0.5043], ["O", 0.9974, 0.6353, 0.6678], ["O", 0.3867, 0.9476, 0.5739], ["O", 0.0514, 0.9255, 0.733], ["Hf", 0.5736, 0.9993, 0.9356], ["O", 0.1381, 0.8225, 0.6393], ["O", 0.6233, 0.9062, 0.5865], ["Ti", 0.5866, 0.2535, 0.7829], ["Hf", 0.0703, 0.4866, 0.6388], ["O", 0.6398, 0.4905, 0.8753], ["O", 0.2712, 0.0136, 0.7662], ["O", 0.427, 0.6837, 0.9269], ["Ti", 0.7608, 0.8702, 0.567], ["O", 0.2907, 0.0987, 0.5155], ["O", 0.1053, 0.12, 0.4718], ["O", 0.824, 0.4985, 0.8257], ["Hf", 0.0848, 0.3701, 0.762], ["O", 0.0624, 0.6946, 0.9602], ["O", 0.0061, 0.5285, 0.7702], ["Ti", 0.8958, 0.8854, 0.7268], ["O", 0.4962, 0.1445, 0.8059], ["Hf", 0.7041, 0.6237, 0.9105], ["O", 0.8603, 0.7009, 0.9088], ["Hf", 0.101, 0.2194, 0.8503], ["Ti", 0.388, 0.6722, 0.7553], ["Ti", 0.0782, 0.582, 0.5434], ["O", 0.3043, 0.7834, 0.7823], ["O", 0.8023, 0.023, 0.6235], ["O", 0.8032, 0.9179, 0.8609], ["O", 0.2388, 0.3234, 0.7352], ["O", 0.5949, 0.0594, 0.4839], ["Ti", 0.7567, 0.0611, 0.6717], ["O", 0.1303, 0.1846, 0.9798], ["O", 0.0621, 0.3835, 0.8236], ["Hf", 0.925, 0.0858, 0.58], ["O", 0.2155, 0.7537, 0.8858], ["Hf", 0.851, 0.1521, 0.7683], ["O", 0.0569, 0.7346, 0.5602], ["O", 0.1466, 0.4865, 0.5792], ["O", 0.0211, 0.6681, 0.8365], ["O", 0.3099, 0.9858, 0.8519], ["Hf", 0.2775, 0.4504, 0.6953], ["O", 0.4912, 0.9473, 0.7511], ["O", 0.9417, 0.8737, 0.6682], ["O", 0.4444, 0.9422, 0.6612], ["O", 0.7331, 0.2464, 0.5064], ["O", 0.4659, 0.8117, 0.8516], ["O", 0.9935, 0.2215, 0.5393], ["O", 0.4032, 0.9044, 0.4772], ["O", 0.9536, 0.3613, 0.6439], ["O", 0.6143, 0.3246, 0.6393], ["Hf", 0.2904, 0.4415, 0.5281], ["O", 0.3661, 0.3885, 0.579], ["O", 0.9795, 0.4931, 0.5111], ["O", 0.0861, 0.0302, 0.5539], ["O", 0.3173, 0.5413, 0.746], ["Hf", 0.8389, 0.8695, 0.9205], ["O", 0.634, 0.9061, 0.8049], ["O", 0.8036, 0.7395, 0.6044], ["Hf", 0.4506, 0.9855, 0.8225], ["Ti", 0.5474, 0.5567, 0.8278], ["O", 0.0054, 0.8643, 0.8929], ["O", 0.9379, 0.8999, 0.58], ["Ti", 0.1532, 0.1743, 0.5328], ["O", 0.2046, 0.8556, 0.5132], ["O", 0.9787, 0.9132, 0.4894], ["Ti", 0.9774, 0.5271, 0.8307], ["O", 0.7503, 0.7899, 0.522], ["O", 0.8901, 0.8547, 0.9809], ["O", 0.2453, 0.2386, 0.8782], ["Ti", 0.2378, 0.7378, 0.6786], ["Hf", 0.5095, 0.2409, 0.6745], ["O", 0.6462, 0.6835, 0.8492], ["Ti", 0.0558, 0.8851, 0.5346], ["O", 0.9218, 0.3296, 0.9781]]}, "definitions": "The barrier for holes is the channel's valence edge less the insulator's, and that for electrons is the insulator's conduction edge less the channel's. By our own rule, the glass's valence edge passes over one filled level for every 20 anions, which in oxides usually puts it 0.2 to 0.7 eV under the highest, and with nitrogen can put it further. Its conduction edge passes over up to as many empty levels that are spread over fewer than ten atoms.", "run_times": ["r²SCAN and HSE06 on the channel's crystal in our DFT code (8 atoms): 322 s on 16 vCPUs (Intel Xeon).", "melt, quench and vibrations of the glass with PET-MAD, 6 runs (102 atoms): 2,140 to 2,190 s each on 4 vCPUs (AMD EPYC).", "r²SCAN relaxation of the glass in our DFT code, 6 runs (102 atoms): 198 to 529 s each on 16 vCPUs (AMD EPYC, Intel Xeon).", "levels of the glass in our DFT code, once with HSE06 and twice with dielectric-dependent PBE0, 6 runs (102 atoms): 435 to 1,007 s each on 16 vCPUs (AMD EPYC, Intel Xeon).", "melt and quench of the insulator on the channel with PET-MAD, 10 runs (238 atoms): 1,167 to 1,710 s each on 16 vCPUs (AMD EPYC).", "r²SCAN relaxation of the stack in our DFT code, 10 runs (238 atoms): 309 to 554 s each on 16 vCPUs (AMD EPYC, Intel Xeon)."]}